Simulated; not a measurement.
{"formula": "Rb8HBr3Cl4", "space_group": "R-3m", "property": "refractive index and optical absorption", "method": {"name": "r²SCAN+rVV10 by independent particles, moved to HSE06's gap, without excitons, local fields, phonons or spin–orbit coupling", "program": "dft", "known_error": "In our tests on 54 crystals with direct gaps over 1.2 eV, it missed the refractive index measured below the gap by 3% on average, while Abbe numbers were about a quarter too high, and absorption near the edge was often only half the measured."}, "notes": ["The onsets rest on HSE06's gap, which is too narrow in such halides, and leave out excitons, which lower a real edge and so take back part of that error. In our tests on five, that gap lay from 1.5 eV under the measured edge of absorption to 0.3 above it.", "The remaining notes are on the crystal's structure and ground state.", "The gap in r²SCAN+rVV10 is typically 20 to 30% too narrow, by our tests."], "values": {"refractive_index_at_long_wavelengths": 1.58, "electronic_permittivity": 2.49, "refractive_index_at_589_nm": 1.6, "birefringence_at_long_wavelengths": 0.0, "birefringence_at_589_nm": 0.0, "abbe_number": 35, "onset_of_direct_absorption_at_1_per_μm_eV": 4.49, "onset_above_band_gap_eV": 0.25, "onset_of_direct_absorption_at_10_per_μm_eV": 5.33, "direct_absorption_at_589_nm_per_μm": 0, "efficiency_of_an_ideal_solar_cell_0.5_μm_thick_by_direct_absorption_percent": 0.0}, "structure": {"cell": {"a": 9.377, "c": 22.948}, "sites": [["Rb", "6c", 0, 0, 0.2458], ["Rb", "18h", 0.1608, 0.8392, 0.0844], ["H", "3a", 0, 0, 0], ["Br", "9e", 0.5, 0, 0], ["Cl", "3b", 0, 0, 0.5], ["Cl", "9d", 0.5, 0, 0.5]], "relaxed_in": "r²SCAN+rVV10", "starting_structure": "a calculated one from the Alexandria database"}, "ground_state": {"method": "r²SCAN+rVV10", "program": "dft", "energy_above_hull_meV_per_atom": 19, "magnetic_order": "none"}, "notes_on_the_results": {"notes": ["Every transition is moved up by 0.61 eV, which makes the least direct gap 4.34 eV, as in HSE06. The band gap in HSE06 is 4.25 eV, and without phonons nothing is absorbed between the two. The calculated cell is nearly 4 copies of a smaller one, whose bands it folds together, so the least direct gap here may be an indirect gap of that smaller cell.", "The transition across r²SCAN+rVV10's least direct gap, at Γ in this cell's folded zone, is forbidden or nearly so: its Kane energy 2|p|²/m is under 0.01 eV. The first transition at that point whose mean Kane energy is 1 eV or more lies 1.74 eV higher.", "Up to 11 eV, the mean ε₂, smoothed by 0.1 eV, has peaks of 0.54 at 4.9 eV, 0.64 at 5.5 eV and 2.8 at 8.4 eV."]}, "run_times": {"this_property": ["HSE06 single point (16 atoms, 2×2×2 k-mesh): 8 s on 16 vCPUs (Intel Xeon).", "r²SCAN+rVV10 single point with independent-particle optics (16 atoms, 3×3×3 k-mesh, 160 bands, k·p interpolation between the k-points): 77 s on 4 vCPUs (Intel Xeon).", "r²SCAN+rVV10 single point with independent-particle optics (16 atoms, 3×3×3 k-mesh, 1 k-point for the optics, 46 empty bands): 50 s on 4 vCPUs (Intel Xeon).", "Together these used 11 vCPU-minutes."]}}